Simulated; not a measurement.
{"formula": "Sr2Ge3O8", "space_group": "C2/m", "property": "Seebeck coefficient against doping and temperature", "of": {"carriers": "electrons"}, "method": {"name": "Boltzmann equation at a constant relaxation time, on HSE06's bands with spin–orbit coupling, as our own script fitted them to its levels and r²SCAN's", "program": "The DFT code and BoltzTraP2 26.3.1"}, "notes": ["BoltzTraP2 interpolated the bands from 277 k-points that symmetry leaves distinct, and misses further points near the edges by about 1 meV.", "Each mass is that of one parabolic band with as many electrons and the same conductivity or Seebeck coefficient.", "The values without an axis are for grains of all orientations side by side. In so low a symmetry the axes are the conductivity's principal ones, which are found anew at each doping and temperature.", "While one sign of carrier conducts, the coefficient depends on how the relaxation time changes with energy, and not on its length. The second set of values has scattering in proportion to the density of states, which in doped crystals missed measurements by more, nearly always falling short, and sometimes had the wrong sign.", "The highest power factor is sought among the dopings of 10¹⁷ to 10²¹ per cm³ that give the coefficient the carriers' own sign, and leave the Fermi level within 0.5 eV of the gap.", "Doping only moves the Fermi level in the static crystal's bands, which is crude at 10²¹ per cm³. Phonon drag and polarons are left out, and whether the crystal can be so doped or so heated isn't calculated.", "The remaining notes are on the crystal's structure and ground state.", "The gap in r²SCAN is typically 20 to 30% too narrow, by our tests."], "caution": "Some of these results are doubtful; see the notes after them.", "structure": {"cell": {"a": 11.768, "b": 5.973, "c": 4.969, "beta": 109.83}, "sites": [["Sr", "4i", 0.2778, 0, 0.8312], ["Ge", "2a", 0, 0, 0], ["Ge", "4h", 0, 0.2639, 0.5], ["O", "4i", 0.0936, 0, 0.3969], ["O", "4i", 0.3983, 0, 0.5256], ["O", "8j", 0.0904, 0.218, 0.8828]], "relaxed_in": "r²SCAN", "starting_structure": "a calculated one from the Alexandria database"}, "values": {"net_doping_per_cm3": [1e+18, 1e+19, 1e+20, 1e+21], "seebeck_coefficient_microvolt_per_K": {"300 K": [-368, -181, -53, null], "600 K": [-459, -265, -101, null], "900 K": [-512, -316, -139, null]}, "seebeck_coefficient_with_scattering_by_density_of_states_microvolt_per_K": {"300 K": [-319, -140, -33, null], "600 K": [-410, -218, -67, null], "900 K": [-462, -267, -98, null]}, "seebeck_coefficient_by_axis_microvolt_per_K": {"best conducting": {"300 K": [-369, -182, -54, null], "600 K": [-460, -266, -102, null], "900 K": [-514, -318, -140, null]}, "second": {"300 K": [-368, -181, -53, null], "600 K": [-458, -264, -100, null], "900 K": [-512, -316, -138, null]}, "third": {"300 K": [-368, -181, -53, null], "600 K": [-458, -264, -100, null], "900 K": [-511, -315, -138, null]}}, "conductivity_over_relaxation_time_1e18_per_ohm_m_s": {"300 K": [0.074, 0.74, 7.0, null], "600 K": [0.072, 0.72, 6.9, null], "900 K": [0.07, 0.7, 6.8, null]}, "conductivity_over_relaxation_time_by_axis_1e18_per_ohm_m_s": {"best conducting": {"300 K": [0.091, 0.9, 8.6, null], "600 K": [0.089, 0.88, 8.5, null], "900 K": [0.087, 0.87, 8.4, null]}, "second": {"300 K": [0.073, 0.72, 6.8, null], "600 K": [0.07, 0.7, 6.7, null], "900 K": [0.068, 0.68, 6.5, null]}, "third": {"300 K": [0.06, 0.59, 5.6, null], "600 K": [0.058, 0.58, 5.5, null], "900 K": [0.056, 0.56, 5.4, null]}}, "fermi_level_above_the_conduction_band_bottom_eV": {"300 K": [-0.04, 0.03, 0.2, null], "600 K": [-0.15, -0.02, 0.19, null], "900 K": [-0.27, -0.08, 0.17, null]}, "conductivity_mass_in_electron_masses": {"300 K": [0.38, 0.38, 0.4, null], "600 K": [0.39, 0.39, 0.41, null], "900 K": [0.4, 0.4, 0.42, null]}, "seebeck_mass_in_electron_masses": {"300 K": [0.38, 0.38, 0.39, null], "600 K": [0.38, 0.38, 0.39, null], "900 K": [0.39, 0.39, 0.39, null]}, "highest_power_factor_over_relaxation_time_1e10_W_per_m_K2_s": {"300 K": 2.6, "600 K": 7.2, "900 K": 13}, "doping_at_that_power_factor_per_cm3": {"300 K": 2e+19, "600 K": 6e+19, "900 K": 1e+20}, "seebeck_coefficient_at_that_power_factor_microvolt_per_K": {"300 K": -130, "600 K": -130, "900 K": -134}, "gap_of_these_bands_eV": 4.66}, "ground_state": {"method": "r²SCAN", "program": "dft", "energy_above_hull_meV_per_atom": 51, "magnetic_order": "none"}, "notes_on_the_results": {"notes": ["The bands are r²SCAN's, corrected by a fit to HSE06's own levels at 42 k-points. Near the edges the fit misses a point that is left out of it by about 6 meV, on average.", "The bands have a gap of 4.66 eV, against a gap of 3.51 eV in r²SCAN with spin–orbit coupling.", "Within 0.3 eV of their bottom, the conduction bands have minima at Γ (one valley).", "A null Seebeck coefficient at one doping is where the Fermi level would lie over 0.5 eV beyond the gap, which wasn't calculated."], "on_the_method": {"known_error": "In our only tests with gaps over 1 eV in r²SCAN, on three oxides and TiCoSb, whose gaps reach 2.2 eV, it fell short of all 14 measured coefficients, typically by a third."}}, "run_times": {"this_property": ["r²SCAN+SOC single point with band energies, 6 runs (13 atoms, 60 k-points): from 11 s (bands at 12 k-points) to 40 s (bands at 84 k-points) on 16 vCPUs (AMD EPYC), summing to 2.3 min.", "Gaussian-process model of a hybrid's correction to the bands, 3 runs: 2 s each on 4 vCPUs (AMD EPYC), summing to 6 s.", "HSE06+SOC single point with band energies, 2 runs (13 atoms, 30 k-points, light settings): 89 s (bands at 12 k-points) and 98 s (bands at 18 k-points) on 16 vCPUs (AMD EPYC).", "BoltzTraP2, band interpolation and Boltzmann transport (13 atoms, 11 bands, 277 irreducible k-points): 5 s on 4 vCPUs (AMD EPYC).", "BoltzTraP2, band interpolation and search for valleys (13 atoms, 11 bands, 277 irreducible k-points): 3 s on 4 vCPUs (AMD EPYC).", "Together these used 87 vCPU-minutes."]}}